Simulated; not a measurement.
{"formula": "NiPd4Al5", "space_group": "P4/mmm", "property": "plasma frequency and Fermi velocity", "method": {"name": "r²SCAN", "program": "The DFT code and BoltzTraP2 26.3.1", "known_error": "In our tests on 28 metals, its plasma frequencies missed the measured ones by 13% in the median and were mostly too high, most of all in the magnets Fe and FeSn, at 1.7 and 2.6 times the measured."}, "notes": ["BoltzTraP2 interpolated the bands from 2480 irreducible k-points. The sums over the Fermi surface are at 300 K, without spin–orbit coupling. The plasma frequency is Drude's, unscreened. All electrons are taken to have one mean free path λ, which isn't calculated. Correlations that make electrons heavier are left out."], "structure": {"cell": {"a": 3.003, "c": 15.222}, "sites": [["Ni", "1a", 0, 0, 0], ["Pd", "2g", 0, 0, 0.1925], ["Pd", "2g", 0, 0, 0.3969], ["Al", "1d", 0.5, 0.5, 0.5], ["Al", "2h", 0.5, 0.5, 0.0894], ["Al", "2h", 0.5, 0.5, 0.295]], "relaxed_in": "r²SCAN", "starting_structure": "a calculated one from the Alexandria database"}, "values": {"plasma_frequency_eV": 7.37, "rms_fermi_velocity_1e5_m_per_s": 9.5, "resistivity_times_mean_free_path_1e-16_ohm_m2": 8.8, "lowest_plasma_frequency_eV": 6.93, "highest_plasma_frequency_eV": 7.58, "resistivity_times_mean_free_path_along_best_axis_1e-16_ohm_m2": 8.31, "resistivity_times_mean_free_path_along_worst_axis_1e-16_ohm_m2": 9.97}, "ground_state": {"method": "r²SCAN", "program": "dft", "energy_above_hull_meV_per_atom": 37, "magnetic_order": "none"}, "notes_on_the_results": {"notes": ["The plasma frequency is 7.58 eV in the ab plane and 6.93 along c, with a root mean square of 7.37. On their own k-mesh, these sums have 0.32 states per eV and atom at the Fermi level.", "The resistivity times λ is 8.31 × 10⁻¹⁶ Ω m² in the ab plane and 9.97 along c, with a harmonic mean of 8.80."]}, "run_times": {"this_property": ["r²SCAN single point with band energies (10 atoms, 324 k-points, bands at 70 k-points): 16 s on 4 vCPUs (AMD EPYC).", "r²SCAN single point with band energies, 9 runs (10 atoms, 324 k-points): from 9 s (bands at 156 k-points) to 20 s (bands at 952 k-points) on 16 vCPUs (AMD EPYC), summing to 1.9 min.", "BoltzTraP2, band interpolation and Boltzmann transport, 5 runs (10 atoms, 6 bands): from 12 s (70 irreducible k-points) to 49 s (2,480 irreducible k-points) on 4 vCPUs (AMD EPYC), summing to 1.8 min.", "Together these used 39 vCPU-minutes."]}}